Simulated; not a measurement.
{"formula": "La3AuO", "space_group": "Cmcm", "property": "orbital make-up of the electronic states", "method": {"name": "r²SCAN+rVV10, with Löwdin's projections of the states", "program": "our DFT code", "known_error": "In our tests on 61 crystals, our DFT code and VASP agreed within 0.05 eV on a centre and 1 point on a share nine times in ten, but another choice of orbitals often changes a share by 10 to 60% of itself, and typically moves a centre by 0.1 eV, or by 0.3 for an early metal's d and 0.7 for a metal's p."}, "notes": ["Our DFT code projects the states on free atoms' orbitals, made orthogonal by Löwdin's method, and our own script averages over energy, so counts and shares are approximate.", "The values leave out spin–orbit coupling."], "caution": "The crystal's structure or ground state is in some doubt; see the notes after the results.", "values": {"filled_shells": null, "shares_at_the_fermi_level_percent": null}, "structure": {"cell": {"a": 3.892, "b": 12.784, "c": 10.012}, "sites": [["La", "4c", 0, 0.0607, 0.25], ["La", "8f", 0, 0.373, 0.0564], ["Au", "4c", 0, 0.7549, 0.25], ["O", "4a", 0, 0, 0]], "relaxed_in": "r²SCAN+rVV10", "starting_structure": "a calculated one from the Alexandria database"}, "ground_state": {"method": "r²SCAN+rVV10", "program": "our DFT code", "energy_above_hull_meV_per_atom": 40, "magnetic_order": "ferromagnetic", "kind_of_order_is_decided_in_this_method": false}, "notes_on_the_results": {"notes": ["A run for this analysis departs from the ground state's: a moment differs by 0.23 μB. So one of the two isn't converged, or they are in different states. For that reason its figures, which follow, don't count as the crystal's values. Filled states per atom, of the shells that this analysis covers, with their centre, and in brackets their mean energies around the 10% and the 90% mark: La 5d, 2.0 electrons at −1.78 eV (−5.18 to −0.16); La 4f, 0.2 electrons at −2.19 eV (−5.12 to −0.13); Au 5d, 9.5 electrons at −4.89 eV (−5.22 to −4.57); O 2p, 4.7 electrons at −4.93 eV (−5.45 to −4.23). Energies are from the Fermi level, and states are counted down to −12 eV. A shell may have gaps between its marks, and a little weight in a distant band can pull either one far out. The d shell of La is wide enough to take in part of its neighbours' states, so its count can be too high. The f shell of La is empty in the free atom, so what is counted in it is mixed in from other states, and depends much on the projection.", "A run for this analysis departs from the ground state's: a moment differs by 0.23 μB. So one of the two isn't converged, or they are in different states. For that reason its figures, which follow, don't count as the crystal's values. States at the Fermi level, per eV and per atom of each element: La 5d 1.145, La 4f 0.115, Au 5d 0.097 and O 2p 0.051. So the states there are 75% La 5d, 8% La 4f, 2% Au 5d, 1% O 2p and 14% in other orbitals. The d shell of La is wide enough to take in part of its neighbours' states, so its share can be too high. The f shell of La is empty in the free atom, so its share depends much on the projection. All the states, of both spins, per eV and atom: 0.912 at the Fermi level. Below it they average 1.001 over 0.3 eV and 0.768 over 1.5 eV, and above it 0.782 and 0.938. Within 1.5 eV of the Fermi level, and averaged over about 0.1 eV, that density is highest (1.20) at the upper end of that range. It is lowest (0.20) at the lower end of that range.", "The remaining notes are on the crystal's structure and ground state.", "Another structure of this formula, one from Alexandria in space group Pnma, lies 24 meV per atom below the crystal.", "The magnetic order is undecided, since a rougher run with opposed spins, which are slight within the atomic spheres, ended near or below parallel spins and wasn't followed up. DFT often gives a metal weak moments that the real one lacks, so this one's may not be real."]}, "run_times": {"this_property": ["Our DFT code, r²SCAN+rVV10 single point with density of states, 2 runs (10 atoms, 2,268-point k-mesh for the density of states, spin-polarised): 3.0 min (1,176 k-points) and 3.8 min (400 k-points) on 16 vCPUs (AMD EPYC)."]}}